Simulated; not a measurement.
{"formula": "Mg2TiO4", "space_group": "Fd-3m", "property": "point defect", "of": {"defect": "Mg vacancy"}, "method": {"name": "r²SCAN supercell at one k-point, searched from several starting structures in PBEsol, corrected for its size, and set against HSE06's band edges", "program": "VASP 6.6.1, with our DFT code for the band edges and the permittivity, and pydefect 0.10.1 for the correction", "known_error": "This sort of defect wasn't checked systematically, but donors' levels deeper than 0.1 eV were 0.4 eV from measured ones on average, and anion vacancies' 0.6 eV, and localised holes were up to 0.8 eV too deep; formation energies were 0.5 eV off for Schottky and Frenkel pairs, nearly all in halides, and a like calculation of neutral oxygen vacancies was 0.8 eV off."}, "notes": ["At a charge of 0 or above, the vacancy's holes can bond the anions around it in many ways. So further starting structures brought those anions together, or moved one towards the empty site. The most promising new structures, if any, were also relaxed in r²SCAN, and count where it finds them clearly lower. A still lower one isn't ruled out.", "Only the nearest neighbours are listed, so longer bonds may be left out. In such a compound of Ti, HSE06's gap may be too wide as well as too narrow, and the levels' depths err with it. The edges' error also passes into the formation energies of charged states, and of those with a shallow or localised carrier.", "The remaining notes are on the crystal's structure and ground state.", "In a wide-gap oxide of Ti, V, Nb, Ta, Mo or W, the gap in r²SCAN is typically 0 to 15% below the measured edge of absorption, by our tests."], "caution": "Some of these results are doubtful; see the notes after them.", "structure": {"origin_choice": 2, "cell": {"a": 8.378}, "sites": [["Mg", "16c", 0, 0, 0], ["Ti", "8b", 0.375, 0.375, 0.375], ["O", "32e", 0.2482, 0.2482, 0.2482]], "relaxed_in": "r²SCAN", "starting_structure": "a calculated one from the Open Quantum Materials Database"}, "values": {"host_band_gap_eV": 6.3, "stable_charges": null, "transition_levels": [{"charges": "0/-1", "above_valence_band_eV": null, "below_conduction_band_eV": null}, {"charges": "-1/-2", "above_valence_band_eV": 1.92, "below_conduction_band_eV": 4.38, "kind": "hole localised at the defect"}], "formation_energy_with_fermi_level_at_valence_band_top_eV": {"+3": 2.76, "0": null, "-1": 6.04, "-2": 7.96}, "formation_energy_with_fermi_level_in_mid_gap_eV": 1.66, "growth_for_these_energies": {"favours_the_defect": "most", "chemical_potentials_from_elements_at_0_K_eV": {"Mg": -4.85}, "in_equilibrium_with": ["O₂ gas at 1000 K and 1 bar", "solid MgO from the Materials Project"]}, "opposite_growth": {"chemical_potentials_from_elements_at_0_K_eV": {"Mg": -1.3}, "in_equilibrium_with": ["solid MgO from the Materials Project", "solid MgTiO₃ from the Materials Project", "solid TiO from the Materials Project"], "adds_to_formation_energy_eV": 3.55}, "unpaired_electrons": {"-1": 1, "-2": 0}, "capture_of_a_carrier": {"charge_before": -1, "captures": "electron", "zero_phonon_line_eV": 4.38, "relaxation_energy_eV": 1.05, "mean_phonon_energy_meV": 74, "huang_rhys_factor": 14.1, "classical_barrier_to_nonradiative_capture_eV": 2.64, "emission_peak_if_radiative_eV": 3.33, "emission_width_at_300_K_eV": 0.7}}, "ground_state": {"method": "r²SCAN", "program": "our DFT code", "energy_above_hull_meV_per_atom": 0, "magnetic_order": "none"}, "notes_on_the_results": {"notes": ["Charges from +4 to −2 were calculated, in a supercell of 84 atoms whose images lie 10.3 Å apart. There, at one mean-value k-point, away from Γ, VASP relaxed 46 defect structures with PBEsol, and then, with r²SCAN, the best at each charge that the defect held. A relaxation stops, often at its first step in the second functional, once it is predicted to gain under 4 meV more in the first or 8 meV in the second, and that gain is counted. One that runs out of steps may have up to 50 meV left. The size correction (after Kumagai and Oba) uses a static permittivity of 9.6.", "Aligned by the mean electrostatic potential, HSE06's valence-band top lies 0.76 eV below r²SCAN's, and its conduction-band bottom 0.56 eV above r²SCAN's, whose gap is 4.97 eV with the supercell's settings. Unless it is said below, a deep level stays put while those edges move, so its depth changes by that edge's shift.", "At the level (−1/−2) the hole is localised on a single O (one with 2 Mg and 1 Ti neighbours). Its energy is taken from the orbital that it empties, in the distorted cell with that orbital filled, since r²SCAN would spread it out, and moves with the valence-band top from r²SCAN to HSE06.", "At a charge of −2, its 6 nearest O (at first 2.08 Å away) move about 0.15 Å outwards. At a charge of +3, with one unpaired electron and 75% of the atoms' spin on three O, one O atom nearby moves 2.5 Å, into the empty site, and then has 2 O at 1.43 to 1.46 Å. At a charge of −1 the defect has the localised hole. 73% of its orbital is on one O. The O's bond to Ti, of 1.77 Å, lengthens by 0.16 Å, and its 2 bonds to Mg, of 2.03 Å, lengthen by 0.05 Å.", "At a charge of +4 it or the atoms near it can rearrange, but the best such structure that was found misses being stable by 0.37 eV where it comes nearest: one O atom nearby moves 1.9 Å, into the empty site, and then has 2 O at 1.45 to 1.50 Å, and 5 atoms have between them formed 3 O–O bonds of 1.45 to 1.50 Å.", "At a charge of −1 the defect can capture an electron from the conduction-band bottom, which frees 4.38 eV. The atoms then move, by 1.3 amu^½ Å in mass-weighted distance, and give 1.05 eV to phonons, so the emission peaks at 3.33 eV. Of that relaxation, 0.33 eV is the correction for the cell's size, mostly for the ions' polarisation beyond it. The motion and its forces are only those within the cell. By the forces that set off that motion, the phonons' mean energy is 74 meV, and so the Huang–Rhys factor is 14. That makes the band 0.66 eV wide at half its height in the cold, and 0.70 eV at 300 K. The two states' parabolas cross 2.6 eV up, which is the classical barrier to capture without light. Any error in HSE06's gap passes into these energies. Stiff modes rule the phonons' mean energy, so the Huang–Rhys factor is a lower bound. The electron is taken from its band's edge, though by this method it first traps itself in this crystal, by 1.04 eV, which would lower the zero-phonon line by as much. In our tests in GaN, this method's emission peaks were 0.15 to 0.9 eV too low.", "These further numbers aren't settled. States at a charge of +2, +1 and 0 aren't counted, since this method can't put a further, loosely held hole on the same footing as the trapped first one. If they are counted, then by r²SCAN's own states, at +4, +3, +2, +1, 0, −1 and −2, without the trapped one, the metastable (+2/+1) lies 0.37 eV above the valence-band top, (+3/+1) lies 0.67 eV above the valence-band top, (+1/0) lies 0.96 eV above the valence-band top, the metastable (+3/+2) lies 0.97 eV above the valence-band top and (0/−1) lies 1.30 eV above the valence-band top.", "By this method a hole also traps itself in the perfect crystal, by 0.57 eV, so no more than the rest of its depth binds it to the defect. Whether a charge more positive than 0 is stable isn't known, since that turns on an energy that this method can't give.", "These numbers aren't settled, and are only for information. The charges that came out stable are +3, −1 and −2. With the Fermi level at the valence-band top, the formation energy came out at 3.14 eV at a charge of +4 and 5.79 eV or less at 0. A bound isn't a run's energy, but that of the next charge with a weakly bound carrier added. Counted from the valence-band top, the runs put the level (+3/−1) at 0.82 eV.", "O₂ is taken as no richer than at 1000 K and 1 bar, and all else is at 0 K. With the Fermi level less than 2.32 eV below the conduction-band bottom its energy is below zero, so it would form until it had pushed the Fermi level back."]}, "run_times": {"this_property": ["Our DFT code, r²SCAN single point (14 atoms, 4×4×4 k-mesh): 5 s on 4 vCPUs (AMD EPYC).", "Our DFT code, HSE06 single point with band energies (14 atoms, 4×4×4 k-mesh, bands at 1 k-point): 31 s on 16 vCPUs (AMD EPYC).", "Our DFT code, r²SCAN single point with band energies (14 atoms, 5×5×5 k-mesh, bands at 4 k-points): 9 s on 4 vCPUs (AMD EPYC).", "Our DFT code, r²SCAN DFPT Γ-point phonons, permittivity and Born charges with their ground state (14 atoms, 4×4×4 k-mesh, further k-points of its own for the field's response): 22 s on 16 vCPUs (AMD EPYC).", "pydefect, finite-size charge corrections, 52 runs: 2 to 4 s each on 4 vCPUs (AMD EPYC), summing to 2.1 min.", "Its runs, timed or not, include those on the perfect crystal, and any on an element, but not those behind its hull of competing phases."]}}